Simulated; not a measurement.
{"formula": "Cs2RuO3", "space_group": "P-62c", "property": "relaxed structure and formation energy", "method": {"name": "r²SCAN+rVV10", "program": "dft"}, "notes": ["A learned potential took the relaxation's first steps, and DFT finished it. No distortion of lower symmetry was looked for, except any that an order of spins or orbitals brings, so the crystal may be unstable against one.", "The hull is built from a list of measured and predicted phases of these elements, in the same method. Most of those were relaxed by a learned potential and then loosely by DFT, which in a few left the potential's cell as it was.", "In our tests the cohesive energies of 22 transition metals missed by 0.4 eV per atom on average, and a compound carries its elements' errors in proportion.", "A label such as Cs1 counts that element's sites, in the structure's order.", "The formation energy is relative to bcc Cs, hcp Ru and O₂ molecules.", "Without a U, the gap in r²SCAN+rVV10 of a compound with moments on an open d shell can be several times too narrow.", "The calculation leaves out spin–orbit coupling, which is strong on Ru, and can change or remove the moments, and with them the order and any gap.", "r²SCAN+rVV10 can choose the wrong magnetic order, or give one to a crystal that really has none."], "structure": {"cell": {"a": 6.787, "c": 8.014}, "sites": [["Cs", "2a", 0, 0, 0], ["Cs", "2c", "1/3", "2/3", 0.25], ["Ru", "2d", "2/3", "1/3", 0.25], ["O", "6h", 0.3719, 0.1347, 0.25]], "relaxed_in": "r²SCAN+rVV10", "before_relaxation": {"source": "a calculated one, made by putting other elements into a structure from the Materials Project or the Crystallography Open Database and relaxing it with the learned potential PET-OMat", "space_group": "P-62c", "cell": {"a": 6.922, "c": 8.261}, "sites": [["Cs", "2a", 0, 0, 0], ["Cs", "2c", "1/3", "2/3", 0.25], ["Ru", "2d", "2/3", "1/3", 0.25], ["O", "6h", 0.376, 0.1326, 0.25]]}}, "values": {"formation_energy_eV_per_atom": -1.433, "energy_above_hull_meV_per_atom": 25, "cohesive_energy_eV_per_atom": 4.23, "band_gap_eV": 1.98, "gap_is_direct": true, "least_direct_gap_eV": 1.98, "density_g_per_cm3": 4.31, "volume_Å3_per_atom": 26.64, "magnetic_order": "antiferromagnetic", "kind_of_order_is_decided_in_this_method": true, "net_moment_μB_per_formula_unit": 0.0, "dimensions_of_bonding": 3, "is_polar": false, "nearest_neighbours_Å": {"Ru–O": 1.77, "Cs–O": 2.99}, "neighbours": {"Cs1": "6 O at 2.99 Å [CsO₆ octahedron, angles 80 to 110°]", "Cs2": "6 O (3 at 3.05 and 3 at 3.75 Å) [6 more O at 4.38 Å]", "Ru": "3 O at 1.77 Å [RuO₃ trigonal plane]", "O": "1 Ru at 1.77 Å and 4 Cs (2 at 2.99, 1 at 3.05 and 1 at 3.75 Å)"}, "shortest_distances_of_other_pairs_Å": {"Cs–Ru": 3.92}, "lowest_mixture_of_other_formulas": [{"formula": "Cs6Ru2O9", "space_group": "Pna2_1", "share_of_atoms": 0.944, "formation_energy_eV_per_atom": -1.544, "structure_is_by_analogy": true}, {"formula": "Ru", "share_of_atoms": 0.056}], "energy_above_that_mixture_meV_per_atom": 25}, "notes_on_the_results": {"notes": ["An estimate puts this formula's other structure higher. It rests on a stored DFT result in the DFT code's r²SCAN, shifted by a fit to the scale of the DFT code's r²SCAN+rVV10. Only the shift depends on a structure that a learned potential relaxed. The nearest is in space group C2/m, and is estimated to lie about 125 meV per atom higher.", "The relaxed crystal is itself among the listed phases, one from our own calculations.", "The band gap is direct, at a point near k = (0.22, 0.17, 0.47). The valence bands are as high at K, to within 0.01 eV. Here k is in the reciprocal axes of the conventional cell."], "on_the_method": {"known_error": "On compounds with a large volume per atom in our tests, it missed measured formation enthalpies by 0.06 eV per atom and volumes by 1.7% on average. Its competing phases and elements may have used any of our builds. Put on one zero, their energies agreed within 0.13 meV per atom in nine of ten, but about one magnetic run in fifty ended in another state."}}, "run_times": {"relaxation_and_ground_state": ["r²SCAN+rVV10 single point, 5 runs (12 atoms): from 11 s (48 k-points, light settings) to 26 s (4×4×4 k-mesh, spin-polarised, light settings) on 4 vCPUs (Intel Xeon), summing to 1.7 min.", "r²SCAN+rVV10 single point, 6 runs (spin-polarised): from 8 s to 12 s (both of those: 24 atoms, 24 k-points, light settings) on 16 vCPUs (AMD EPYC), summing to 58 s.", "r²SCAN+rVV10 relaxation (12 atoms, 48 k-points, spin-polarised, 5 steps): 8 s on 16 vCPUs (AMD EPYC).", "r²SCAN+rVV10 single point with band energies, 2 runs (12 atoms, 180 k-points, spin-polarised): 17 s (bands at 50 k-points) and 20 s (bands at 41 k-points) on 16 vCPUs (AMD EPYC).", "Together these used 34 vCPU-minutes."]}}